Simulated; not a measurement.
{"formula": "MnFeAl", "space_group": "Pnma", "property": "altermagnetism and spin splitting", "method": {"name": "r²SCAN", "program": "dft", "known_error": "Its classing of a given order agreed with a second analysis for all 137 antiferromagnets in our tests, so it is as sure as the calculated order and structure."}, "notes": ["The remaining notes are on the crystal's structure and ground state.", "r²SCAN puts the magnetic metals Cr, Fe and Co too low in energy beside many of their compounds, so one that has been made can seem unstable, most of all where that element is among its competing phases.", "r²SCAN can give a metal moments that are too large, or that the real one lacks, and can choose the wrong order.", "r²SCAN's large moments on Mn made several metals' volumes over 5% too large in our tests."], "caution": "The crystal's structure or ground state is in some doubt; see the notes after the results.", "values": {"is_altermagnet": false, "largest_spin_moment_within_a_sphere_μB": 3.26, "best_other_order_less_best_altermagnet_meV_per_magnetic_atom": -53}, "structure": {"cell": {"a": 5.164, "b": 4.028, "c": 7.49}, "sites": [["Mn", "4c", 0.0521, 0.25, 0.2375], ["Fe", "4c", 0.1769, 0.25, 0.9036], ["Al", "4c", 0.1822, 0.25, 0.575]], "relaxed_in": "r²SCAN", "starting_structure": "a calculated one from the Open Quantum Materials Database"}, "ground_state": {"method": "r²SCAN", "program": "dft", "energy_above_hull_meV_per_atom": 69, "magnetic_order": "antiferromagnetic", "kind_of_order_is_decided_in_this_method": false}, "notes_on_the_results": {"notes": ["In the calculated order, spins are parallel out to 2.56 Å, and opposed in half of the Mn–Mn pairs at 2.59 Å and in half of the Fe–Mn pairs at 2.75 Å. The real crystal's pattern can be another.", "It isn't an altermagnet, since a translation takes one spin's atoms to the other's, which makes the two spins' bands the same at every k-point. Of the orders that were searched, the best altermagnet lies 53 meV per Mn or Fe atom higher. That compares the best order of each sort on the structure and k-points of the search's rougher runs, and so leaves out what each gains by relaxing.", "The remaining notes are on the crystal's structure and ground state.", "Another structure of this formula, one from Alexandria in space group P4/nmm, lies 25 meV per atom below the crystal.", "The magnetic order is undecided, since the lowest states are too close to rank with confidence.", "In its magnetic order, a distortion shifts atoms by up to 0.03 Å, which is averaged out in the structure that is given."]}}